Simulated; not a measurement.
{"film": "amorphous In–Zn oxide (In:Zn = 2:1)", "defect": "two H in an oxygen vacancy", "method": "Plane-wave PAW DFT in VASP 6.6.1, with the potentials In_d, Ga_d_GW, Zn, O and H, at 450 eV, in a periodic amorphous cell of about 72 metal atoms, made self-consistent at the one k-point (¼, ¼, ¼). Each run begins with a rough one in PBEsol, which in a charged cell gives a BRMIX warning, as it starts from neutral atoms. Every run is a single point at a structure that r²SCAN relaxed in our DFT code, in a cell that a learned potential had quenched. A defect's structure is a minimum from a search about one site. It needn't be the lowest there, nor its charge the stable one. The cell has one defect for about 100 O, and a uniform background cancels any charge. Its O are matched to the perfect film's by the least movement, which also names any vacant site, and a distance from the defect is from the nearest of that site and its H. r²SCAN and LAK are meta-GGAs, and HSE06 is a screened hybrid. A shift is a core electron's binding energy, as XPS sees it, less its element's mean in the perfect cell. An initial-state shift has no hole, and is that of the depth of r²SCAN's 1s level, for the metals too. A shift with the hole comes from the cost in total energy of taking an electron from one atom's O 1s, In 3d, Ga 2p or Zn 2p shell and out of the cell, while the valence electrons relax, without spin, and the atoms and the other core electrons are held. That cost less the 1s level's depth is set against its mean over eight O, or two atoms of that metal, drawn at random from the perfect cell, and the difference is added to the initial-state shift. A defect's cell is aligned with the perfect one on the levels of the half of the atoms that lie furthest from the defect. The atoms described are any hydroxyl's O, the nearest metal to any H on metal and, where electrons are trapped, the nearby metal or pair of metals whose spheres gain most s electrons in r²SCAN. Beside an H, those must also match the metals that hold the electrons in our DFT code. If that leaves no O or no metal, the most changed one is added, which is that within 4 Å whose 1s level the defect moves most, up or down. In, Ga and Zn count as bonded to O within 2.65, 2.35 and 2.5 Å, and to H within 2.45, 2.2 and 2.25, and H to O within 1.3.", "film's_making": "The film is modelled by 8 cubic, periodic and stoichiometric cells of 168 atoms, with no surface and no hydrogen of their own. A learned potential cooled each from a melt, at 30 K/ps from 1,900 to 700 K, at no pressure. Most compositions were cooled more slowly, but those like this one then tend to crystallise. r²SCAN relaxed the cells to zero pressure, though a cube keeps a shear stress of about 1 GPa, and aged them: it put a vacancy (neutral, and +2) or a proton at each O, or a hydride beside each metal atom, relaxed, undid that and relaxed again, and kept any form that was over 0.04 eV lower with no O–O or metal–metal bond. A wider search can still find lower ones. A sputtered or ALD film isn't made so, and its structure may differ.", "known_errors": "An initial-state shift can have the wrong sign beside a defect: in our first 450 or so defects, r²SCAN's hole added 0.4 to 1.0 eV at a hydroxyl, and took 0.3 to 1.0 eV from a metal with trapped electrons, 0.2 ± 0.1 from a hydride's metal and 0.1 ± 0.2 from an O beside a vacancy. Beside a charged defect that was alone, with no free carriers, the shifts would be roughly 0.2 eV higher for each positive charge and lower for each negative one, which can be 100% of them, and that isn't added. The few drawn atoms leave the zero of the shifts with a hole unsure by about 0.04 eV, or 8% of a shift of 0.5 eV. In five defects' cells, a cutoff of 600 eV or four k-points moved r²SCAN's shifts by at most 0.01 eV, or 2% of their mean size. Between gases, such shifts were within about 5% of those of PySCF with all electrons, though each metal had only two or three gases. No larger cell was tried, and no second code has repeated a film.", "lab_check": "Against hydroxyls' measured O 1s shifts in eight crystalline hydroxides and oxyhydroxides, r²SCAN's were 14% (0.16 eV) off on average, mostly too small, which passes our bar of 25%. LAK's and HSE06's were 12% off. In amorphous InGaZnO₄, ZnGa₂O₄ and ZnAl₂O₄, seven separations of O 1s from a metal's line, less the same in that metal's own oxide, were 92% (0.23 eV) off in r²SCAN, which misses that bar, though the sources themselves scatter by 0.1 to 0.3 eV. The shifts of metal–metal bonds in GaSe and InSe had the right sign and were 33% too small, but are too few for a test. No shift at a vacancy or a hydride was checked.", "series": "XPS shifts: pairs of H in oxygen vacancies in amorphous In–Zn oxide (In:Zn = 2:1)", "cell": {"name": "cell 8, site 105", "atoms_with_no_defect": "In48 Zn24 O96", "side_Å": 13.08, "film's_density_g/cm³": 6.48}, "charge": "+2", "hydrogen_is": "one H on metal and a hydroxyl", "metals_about_the_vacant_site_in_the_perfect_film": "In4", "atoms_within_4_Å_of_the_defect_or_described_below,_by_their_numbers_in_this_cell,_xyz_in_Å": "the vacant site: 0.29 0.17 -0.08; H 167: 0.00 0.00 0.00; H 168: -1.78 2.14 3.30; O 140: -2.01 2.63 2.48; O 94: -1.25 1.10 4.71; In 2: 0.07 -1.24 -1.40; In 10: -0.98 1.38 0.94; O 160: 0.84 0.84 2.15; In 42: 2.44 -0.21 1.03; O 153: 0.24 0.49 -2.61; O 142: 2.00 -1.67 -0.57; In 12: -2.98 4.45 3.27; In 20: 1.22 2.08 -1.60; O 124: 2.72 1.01 -0.59; O 85: -1.76 -0.23 2.10; O 122: -2.11 -1.42 -0.80; O 78: -0.12 2.84 -0.24; O 115: -1.33 4.36 4.78; In 23: -0.36 2.66 5.75; In 33: -1.64 -2.21 1.18; In 18: -0.17 -0.43 3.58; In 16: -3.84 0.13 2.27; O 157: 0.45 -2.05 2.32; O 149: -2.66 1.64 -0.40; O 82: -0.24 -3.28 -0.09; Zn 52: 0.16 4.91 3.49; O 146: 1.19 3.38 4.43; O 101: -4.80 3.39 4.37; In 24: -2.50 -0.12 5.87; O 143: -3.86 -0.61 4.23; In 3: -3.26 0.18 -1.79; O 147: -4.95 1.57 1.37; O 93: -4.43 4.38 1.76; In 45: 1.73 -3.29 0.80; Zn 56: -3.89 3.12 0.23; In 37: 2.07 1.73 3.55; O 117: -0.38 -2.42 -3.01; Zn 57: -1.77 2.99 -1.78; Zn 60: -0.76 4.59 0.34", "about_this_form": ["The film doesn't go back once this defect is undone, so its changes include a lasting rearrangement."], "atoms": [{"line": "O 1s of atom 140", "is": "a hydroxyl's O", "neighbours_(and_how_many_O_each_metal_has)": "In at 2.21 Å (6 O), In at 2.23 Å (5 O); H at 0.986 Å", "from_the_defect_Å": 0.99, "in_the_perfect_film": "Zn at 2.03 Å (4 O), In at 2.09 Å (6 O), In at 2.13 Å (6 O)", "moved_from_there_Å": 0.72, "initial-state_shift_in_r²SCAN_eV": 0.67, "of_which_the_change_from_the_perfect_film_eV": 1.37, "shift_with_the_hole_eV": {"r²SCAN": 1.26, "LAK": 1.43, "HSE06": 1.27}}, {"line": "In 3d of atom 2", "is": "the nearest metal to an H on metal", "neighbours": "O at 2.05, 2.12, 2.14, 2.27 and 2.45 Å; H at 1.87 Å; nearest metal Zn at 3.25 Å", "from_the_defect_Å": 1.87, "in_the_perfect_film": "O at 2.04, 2.05, 2.16, 2.16, 2.31 and 2.37 Å; nearest metal Zn at 3.18 Å", "moved_from_there_Å": 0.11, "initial-state_shift_in_r²SCAN_eV": -0.18, "of_which_the_change_from_the_perfect_film_eV": 0.48, "shift_with_the_hole_eV": {"r²SCAN": -0.33, "LAK": -0.36, "HSE06": -0.36}}], "other_atoms_within_4_Å": {"columns": "the atom (and its neighbours), its distance from the defect in Å, its initial-state shift in r²SCAN, and the change in that from the perfect film, in eV", "rows": ["O 94 (In3) 1.83 0.34 0.25", "In 10 (5 O and 1 H, was 6 O) 1.94 0.03 0.79", "O 160 (In4) 2.39 0.47 0.49", "In 42 (5 O, was 6 O) 2.45 0.24 0.29", "O 153 (In3) 2.56 -0.42 0.21", "O 142 (In4) 2.56 -0.11 0.37", "In 12 (6 O) 2.61 0.22 0.28", "In 20 (5 O, was 6 O) 2.62 -0.31 0.14", "O 124 (In3Zn) 2.62 -0.53 0.09", "O 85 (In4) 2.66 0.39 0.14", "O 122 (In3Zn) 2.67 -0.07 0.08", "O 78 (In2Zn2) 2.70 -0.20 0.63", "O 115 (In3Zn) 2.71 0.37 0.05", "In 23 (5 O) 2.88 0.47 0.12", "In 33 (6 O) 3.00 0.25 0.03", "In 18 (6 O) 3.05 0.10 0.17", "In 16 (4 O) 3.05 0.72 0.07", "O 157 (In4) 3.13 -0.03 0.04", "O 149 (In2Zn2) 3.16 -0.08 0.28", "O 82 (In3Zn) 3.29 0.09 0.12", "Zn 52 (4 O) 3.39 0.02 0.06", "O 146 (In3Zn) 3.41 0.61 0.09", "O 101 (In2Zn2) 3.44 0.14 0.02", "In 24 (6 O, was 5 O) 3.50 0.28 0.07", "O 143 (In3) 3.57 0.41 -0.02", "In 3 (5 O) 3.72 -0.01 0.16", "O 147 (In2Zn2) 3.75 0.43 0.01", "O 93 (In2Zn2) 3.80 -0.17 0.19", "In 45 (6 O) 3.80 0.03 0.01", "Zn 56 (5 O) 3.85 -0.35 0.22", "In 37 (5 O) 3.88 0.27 0.31", "O 117 (In3Zn) 3.88 -0.09 -0.03", "Zn 57 (5 O) 3.89 0.07 0.25", "Zn 60 (4 O) 3.98 0.35 0.81"]}, "initial-state_shifts_in_r²SCAN_of_the_cell's_94_O_other_than_a_hydroxyl's": {"mean_change_from_the_perfect_film_of_the_18_within_4_Å_eV": 0.17, "greatest_eV": {"here": 0.79, "at_the_same_sites_in_the_perfect_film": 0.82}, "number_over_+0.8_eV": {"here": 0, "at_the_same_sites_in_the_perfect_film": 1}}, "rough_addition_to_the_shifts_beside_the_defect_if_it_were_alone,_with_no_background_or_free_carriers,_as_a_point_charge_in_the_film's_calculated_static_permittivity_eV": 0.37, "mean_seconds_for_one_hole_on_16_vCPUs,_with_the_last_two_starting_from_r²SCAN's_orbitals": {"the start in PBEsol": 207, "r²SCAN": 462, "LAK": 504, "HSE06": 2034}, "run_times": ["r²SCAN ground state, with core levels and field gradients, in VASP, 2 runs (168 to 169 atoms): 753 to 876 s each on 16 vCPUs (AMD EPYC, Intel Xeon).", "single points with a core hole in r²SCAN, then LAK, then HSE06, in VASP, 2 runs (169 atoms): 2,955 to 3,462 s each on 16 vCPUs (AMD EPYC, Intel Xeon).", "LAK ground state, with core levels and field gradients, in VASP (169 atoms): 1,115 s on 16 vCPUs (AMD EPYC).", "HSE06 ground state, with core levels and field gradients, in VASP (169 atoms): 3,318 s on 16 vCPUs (AMD EPYC)."]}